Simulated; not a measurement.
{"formula": "Cu3Ga2", "space_group": "C2/m", "property": "electric field gradients and quadrupole couplings", "method": {"name": "r²SCAN", "program": "dft", "known_error": "In our tests on 74 crystals, 83 quadrupole couplings of various elements lay typically 10% from the measured ones, and within 25% four times in five, though small ones can be far off."}, "notes": ["The gradients are for atoms at rest. Vzz is the tensor's principal value of largest size. A coupling is the size of eQVzz/h, for the isotope's tabulated quadrupole moment Q (Stone, IAEA, INDC(NDS)-0833, 2021). A site's number counts its element's sites in the structure's order."], "caution": "Some of these results are doubtful; see the notes after them.", "structure": {"cell": {"a": 8.191, "b": 3.655, "c": 5.913, "beta": 133.68}, "sites": [["Cu", "2a", 0, 0, 0], ["Cu", "4i", 0.4027, 0, 0.6047], ["Ga", "4i", 0.203, 0, 0.7922]], "relaxed_in": "r²SCAN", "starting_structure": "a calculated one from the Alexandria database"}, "values": {"sites": {"Cu1": {"Vzz_1e21_V_per_m2": -1.66, "asymmetry": 0.86, "Vzz_axis": "at 79° to its shortest bond (to Ga)", "isotope": "63Cu", "quadrupole_coupling_size_MHz": 8.83, "highest_NQR_line_MHz": 4.93}, "Cu2": {"Vzz_1e21_V_per_m2": -0.68, "asymmetry": 0.6, "Vzz_axis": "along its bonds to Cu and Ga", "isotope": "63Cu", "quadrupole_coupling_size_MHz": 3.62, "highest_NQR_line_MHz": 1.91}, "Ga": {"Vzz_1e21_V_per_m2": 2.38, "asymmetry": 0.82, "isotope": "69Ga", "quadrupole_coupling_size_MHz": 9.84, "highest_NQR_line_MHz": 5.44}}}, "ground_state": {"method": "r²SCAN", "program": "dft", "energy_above_hull_meV_per_atom": 70, "magnetic_order": "none"}, "notes_on_the_results": {"notes": ["At Cu2, a coarser mesh of k-points changes the gradient by 6%.", "By Löwdin's projections, Cu1's d orbitals hold 9.73 electrons, and dxy + dx²−y² − (dxz + dyz)/2 − dz² is −0.03, with z along the axis of Vzz; Cu2's d orbitals hold 9.73 electrons, and dxy + dx²−y² − (dxz + dyz)/2 − dz² is 0.00, with z along the axis of Vzz. These counts move charge from anions to cations, so they compare only between sites with like neighbours, and to about 0.03 electron. A positive imbalance makes Vzz more positive, but uneven p orbitals, which aren't counted, often outweigh it.", "At Ga, a coarser mesh of k-points may change the gradient by up to a quarter, or by 0.04 × 10²¹ V/m² where it is small.", "Where the asymmetry is near 1, Vzz's sign and axis say little."]}, "run_times": {"this_property": ["r²SCAN single point with electric field gradients, 2 runs (5 atoms): 15 s (2,916 k-points) and 29 s (6,000 k-points) on 16 vCPUs.", "r²SCAN single point (5 atoms, 1,296 k-points): 31 s on 4 vCPUs (AMD EPYC).", "Together these used 14 vCPU-minutes."]}}